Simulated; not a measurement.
{"formula": "Ca3Mn2O7", "space_group": "I4/mmm", "property": "quasiparticle band gap", "method": {"name": "G₀W₀ from r²SCAN, without phonons or spin–orbit coupling, but for the values that name the coupling", "program": "VASP 6.6.1", "known_error": "In our tests on 16 magnetic insulators of 3d metals, G₀W₀ from r²SCAN missed the measured gap, mostly an optical one, by 0.35 eV on average and by 1.1 at worst, and was usually too narrow."}, "notes": ["The d orbitals of Mn are filled as in the ground state, but neither r²SCAN nor G₀W₀ has a U.", "Whether the gap is direct is judged in the zone of the magnetic cell, which is twice as large as the crystal's primitive cell and folds its bands.", "Excitations within a partly filled d shell can absorb light far below this gap.", "VASP gives the quasiparticle levels, in the ground state's magnetic order, and our own scripts extrapolate them in k-points and basis and interpolate them between k-points.", "The remaining notes are on the crystal's structure and ground state.", "A real form can lie above another if it is made at high pressure or temperature. DFT can also misrank two forms, as r²SCAN puts rutile above anatase, and hcp Co above bcc.", "r²SCAN+U can choose the wrong magnetic order, or give one to a crystal that really has none."], "caution": "Some of these results are doubtful; see the notes after them.", "structure": {"cell": {"a": 3.713, "c": 19.227}, "sites": [["Ca", "2a", 0, 0, 0], ["Ca", "4e", 0, 0, 0.1844], ["Mn", "4e", 0, 0, 0.4007], ["O", "2b", 0, 0, 0.5], ["O", "4e", 0, 0, 0.3028], ["O", "8g", 0, 0.5, 0.098]], "relaxed_in": "r²SCAN+U (U = 1.7 eV on Mn)", "starting_structure": "a calculated one from the Materials Project"}, "values": {"band_gap_eV": 2.9, "gap_type": "direct, or nearly so", "least_direct_gap_eV": 2.9, "numerical_error_eV": 0.22, "band_gap_with_spin_orbit_eV": 2.89, "band_gap_in_r²SCAN_eV": 1.21, "quasiparticle_weight_at_valence_top": 0.7, "quasiparticle_weight_at_conduction_bottom": 0.7}, "measured": ["Measured on Ca3Mn2O7 (Cmc21): band gap 1.29 eV (polycrystal, 295 K, diffuse reflectance)."], "ground_state": {"method": "r²SCAN+U", "program": "our DFT code", "energy_above_hull_meV_per_atom": 24, "band_gap_eV": 1.23, "magnetic_order": "antiferromagnetic"}, "notes_on_the_results": {"notes": ["Other k-points, in another valley or along a flat band, lie so near an edge in energy that whether the gap is direct is too close to tell.", "In r²SCAN+U the valence-band top lies elsewhere.", "By their charge within the atoms' spheres, the states at the top are 48% O p and 36% Mn d, and those at the bottom 89% Mn d. In these runs r²SCAN's own gap is 1.21 eV, and these two states lie 1.28 eV apart in it. The electrons' permittivity ε∞, in the RPA on r²SCAN's orbitals, is 6.1 on the finest mesh, and 7.6 on the one before. The quasiparticles' weights Z are 0.70 at the top and 0.70 at the bottom.", "Convergence: meshes of 8 and 15 k-points, with the screening and the empty bands cut off at 100 eV, put the two edge states 2.89 eV apart. Extrapolating the mesh changes that by +0.04 eV, and extrapolating the basis by −0.03 eV. These steps are numerical, and only their sum is G₀W₀'s gap. The basis's effect was found on a coarse mesh, in the chemical cell with parallel spins, with cutoffs of up to 400 eV, and carried to these states by a fit on their orbitals. The gap's numerical error is about ±0.22 eV, mostly from the basis.", "With spin–orbit coupling and the spins along c, the gap is 2.89 eV. The shifts are those of like states in PBEsol+U, at the edges' k-points and others near them in energy. They are found in a fixed potential, so any reordering of the d orbitals is left out. Self-consistent r²SCAN+U was tried first, but didn't finish, or didn't reach this state or find its like levels.", "The remaining notes are on the crystal's structure and ground state.", "Another structure of this formula, a measured one (COD 2012432) in space group Cmc2_1, lies 18 meV per atom below the crystal."]}, "run_times": {"this_property": ["Our DFT code, r²SCAN+U single point with band energies (24 atoms, 189 k-points, bands at 5 k-points, spin-polarised): 14 s on 16 vCPUs (AMD EPYC)."]}}